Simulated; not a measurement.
{"formula": "Ti5AuSn3", "space_group": "Ima2", "property": "Mössbauer parameters", "of": {"nucleus": "197Au"}, "method": {"name": "r²SCAN", "program": "dft", "known_error": "Those of linear gold(I) were 11 to 38% too small, and those of square-planar gold(III) up to 1.9 mm/s off, most of all where the measured one is near zero. These runs use the DFT code's usual PAW data, as the ground state did."}, "notes": ["The hyperfine field rests on the calculated magnetic order, leaves out its orbital and dipolar parts, which can be as large, and isn't given as a value. It has hardly been tested at this nucleus, and may be several times off.", "Spin–orbit coupling is left out, which can move the gradients at and beside Au and Sn. In our tests it moved some heavy elements' by next to nothing, and Bi's in Bi₂Se₃ by over half.", "The gradients are those of the magnetic state, whose order, uneven filling of the orbitals or slight distortion can give a site a gradient or an asymmetry that the structure's symmetry forbids.", "The line was fitted to shifts from −1.47 to +2.45 mm/s, so one outside that range may be further off.", "The remaining notes are on the crystal's structure and ground state.", "r²SCAN can give a metal moments that are too large, or that the real one lacks, and can choose the wrong order."], "caution": "The crystal's structure or ground state is in some doubt; see the notes after the results.", "structure": {"cell": {"a": 11.3, "b": 14.356, "c": 8.263}, "sites": [["Ti", "4a", 0, 0, 0], ["Ti", "4b", 0.25, 0.0161, 0.4425], ["Ti", "4b", 0.25, 0.1334, 0.8361], ["Ti", "4b", 0.25, 0.646, 0.3869], ["Ti", "8c", 0.0164, 0.1409, 0.5772], ["Ti", "8c", 0.1239, 0.1661, 0.2205], ["Ti", "8c", 0.1282, 0.6661, 0.7201], ["Au", "8c", 0.1241, 0.5196, 0.2181], ["Sn", "4a", 0, 0, 0.3376], ["Sn", "4b", 0.25, 0.0031, 0.1032], ["Sn", "4b", 0.25, 0.2027, 0.5198], ["Sn", "4b", 0.25, 0.6809, 0.0387], ["Sn", "8c", 0.0023, 0.1904, 0.9103]], "relaxed_in": "r²SCAN", "starting_structure": "a calculated one from the Materials Project"}, "values": {"sites": {"Au": {"isomer_shift_mm_per_s": null, "quadrupole_splitting_mm_per_s": 0.59, "Vzz_1e21_V_per_m2": 5.57, "asymmetry": 0.2, "Vzz_axis": "at 30° to its shortest bond (to Ti)", "contact_hyperfine_field_T": null}}}, "ground_state": {"method": "r²SCAN", "program": "dft", "energy_above_hull_meV_per_atom": 5, "magnetic_order": "ferrimagnetic", "kind_of_order_is_decided_in_this_method": false}, "notes_on_the_results": {"notes": ["The parameters are for atoms at rest. Velocities are for the γ ray of 77.3 keV. The splitting has the sign of eQVzz, for the ground level's tabulated quadrupole moment Q of +547 mb (Stone, IAEA, INDC(NDS)-0833, 2021).", "At Au the isomer shift comes out as +5.76 mm/s.", "At Au the calculation gives a contact hyperfine field of size 7.9 T.", "By Löwdin's projections in the DFT code, Au's d orbitals hold 9.59 electrons, and dxy + dx²−y² − (dxz + dyz)/2 − dz² is 0.00, with z along the axis of Vzz. These counts move charge from anions to cations, so they compare only between sites with like neighbours, and to about 0.03 electron. A positive imbalance makes Vzz more positive, but uneven p orbitals, which aren't counted, often outweigh it.", "The isomer shift is against a source in Pt, from the density at the nucleus by a straight line that is fitted to the measured shifts of 12 sites. It misses those by nearly a fifth of their range, so the shift isn't given as a value.", "The remaining notes are on the crystal's structure and ground state.", "The crystal's relaxation began in space group P6_3/mcm with 18 atoms in the primitive cell, and didn't keep that symmetry.", "The magnetic order is undecided, since the lowest states are too close to rank with confidence."]}, "run_times": {"this_property": ["r²SCAN single point with electric field gradients (36 atoms, 160 k-points, spin-polarised): 13 min on 16 vCPUs (Intel Xeon).", "r²SCAN single point with electric field gradients on a coarser k-mesh as a check (36 atoms, 75 k-points, spin-polarised): 4.7 min on 16 vCPUs (Intel Xeon).", "r²SCAN single point (36 atoms, 180 k-points, spin-polarised): 20 min on 16 vCPUs (AMD EPYC).", "Together these used 10 vCPU-hours."]}}